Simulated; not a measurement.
{"formula": "MnNiGe", "space_group": "P4/nmm", "property": "relaxed structure and formation energy", "method": {"name": "r²SCAN", "program": "dft", "known_error": "On magnetic metals in our tests, it missed measured formation enthalpies by 0.08 eV per atom and volumes by 2% on average. Its competing phases and elements may have used any of our builds. Put on one zero, their energies agreed within 0.13 meV per atom in nine of ten, but about one magnetic run in fifty ended in another state."}, "notes": ["A learned potential took the relaxation's first steps, and DFT finished it. No distortion of lower symmetry was looked for, except any that an order of spins or orbitals brings, so the crystal may be unstable against one.", "The hull is built from a list of measured and predicted phases of these elements, in the same method. Most of those were relaxed by a learned potential and then loosely by DFT, which in a few left the potential's cell as it was.", "In our tests the cohesive energies of 22 transition metals missed by 0.4 eV per atom on average, and a compound carries its elements' errors in proportion.", "The states at the Fermi level are averaged over about 0.1 eV.", "The formation energy is relative to antiferromagnetic δ-Mn (lower in r²SCAN than its usual form), ferromagnetic fcc Ni and diamond Ge.", "r²SCAN can give a metal moments that are too large, or that the real one lacks, and can choose the wrong order.", "r²SCAN's large moments on Mn made several metals' volumes over 5% too large in our tests."], "caution": "Some of these results are doubtful; see the notes after them.", "values": {"formation_energy_eV_per_atom": -0.291, "energy_above_hull_meV_per_atom": 43, "cohesive_energy_eV_per_atom": 4.21, "band_gap_eV": 0.0, "states_at_fermi_level_per_eV_per_atom": 0.28, "unenhanced_sommerfeld_coefficient_mJ_per_K2_per_mol_of_atoms": 0.66, "density_g_per_cm3": 7.66, "volume_Å3_per_atom": 13.46, "magnetic_order": "ferromagnetic", "kind_of_order_is_decided_in_this_method": true, "net_moment_μB_per_formula_unit": 3.18, "dimensions_of_bonding": 3, "is_polar": false, "nearest_neighbours_Å": {"Ni–Ge": 2.4, "Mn–Ge": 2.51}, "neighbours": {"Mn": "5 Ge (1 at 2.51 and 4 at 2.62 Å) and 4 Ni at 2.71 Å", "Ni": "4 Ge at 2.40 Å, 4 Ni at 2.58 Å and 4 Mn at 2.71 Å [cuboctahedron]", "Ge": "4 Ni at 2.40 Å and 5 Mn (1 at 2.51 and 4 at 2.62 Å)"}, "shortest_distances_of_other_pairs_Å": {"Mn–Mn": 3.3, "Ge–Ge": 3.64}, "lowest_mixture_of_other_formulas": [{"formula": "Mn2Ni3Ge", "space_group": "P6_3/mmc", "share_of_atoms": 0.375, "formation_energy_eV_per_atom": -0.312, "structure_is_from": "our own calculations"}, {"formula": "Mn5Ge3", "space_group": "P6_3/mcm", "share_of_atoms": 0.333, "formation_energy_eV_per_atom": -0.193, "structure_is_from": "the Materials Project"}, {"formula": "NiGe", "space_group": "Pnma", "share_of_atoms": 0.292, "formation_energy_eV_per_atom": -0.263, "structure_is_from": "the Materials Project"}], "energy_above_that_mixture_meV_per_atom": -33}, "structure": {"origin_choice": 2, "cell": {"a": 3.644, "c": 6.082}, "sites": [["Mn", "2c", 0.25, 0.25, 0.3306], ["Ni", "2a", 0.75, 0.25, 0], ["Ge", "2c", 0.25, 0.25, 0.744]], "relaxed_in": "r²SCAN", "before_relaxation": {"source": "a calculated one from the Alexandria database", "space_group": "P4/nmm", "origin_choice": 2, "cell": {"a": 3.582, "c": 6.174}, "sites": [["Mn", "2c", 0.25, 0.25, 0.3403], ["Ni", "2a", 0.75, 0.25, 0], ["Ge", "2c", 0.25, 0.25, 0.7388]]}}, "notes_on_the_results": {"notes": ["The crystal lies 43 meV per atom above another structure of this formula, one from our own calculations in space group P-62m. That structure has a formation energy of −0.334 eV per atom and 13.2 Å³ per atom, and is listed with 9 atoms in its primitive cell. On its own mesh of k-points, that structure's gap is zero in r²SCAN.", "Another structure of this formula, one from the Materials Project in space group Pnma, lies 29 meV per atom below the crystal.", "Its electrons could fill whole bands, but these overlap the next by at least 1.45 eV."]}, "run_times": {"relaxation_and_ground_state": ["The learned potential PET-OMat, first guess at the structure, which DFT may not use (6 atoms): 8 s on 4 vCPUs (Intel Xeon).", "r²SCAN single point, 7 runs (spin-polarised): from 10 s (12 atoms, 50 k-points) to 33 s (6 atoms, 1,152 k-points) on 4 vCPUs (Intel Xeon), summing to 2.3 min.", "r²SCAN single point, 6 runs (spin-polarised): from 12 s (12 atoms, 288 k-points, light settings) to 33 s (24 atoms, 144 k-points, light settings) on 16 vCPUs (Intel Xeon), summing to 1.9 min.", "r²SCAN relaxation, 4 runs (spin-polarised): from 9 s (6 atoms, 486 k-points, 9 steps) to 27 s (6 atoms, 486 k-points, 8 steps) on 16 vCPUs (Intel Xeon), summing to 66 s.", "r²SCAN single point with band energies (6 atoms, 1,152 k-points, bands at 260 k-points, spin-polarised): 12 s on 16 vCPUs (Intel Xeon).", "Together these used 60 vCPU-minutes."]}}